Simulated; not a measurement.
{"material": "amorphous SiO₂/largely crystalline HfO₂ with an oxide layer of 75% Dy and 25% Lu", "family": "dipole layers between amorphous silica and largely crystalline hafnia", "design": {"dopant": "Dy", "codopant": "Lu", "share": 25}, "added_cations_1e14_per_cm2": {"Dy": 5.44, "Lu": 1.81}, "method": "Learned potentials made this structure. NEP89 quenched the two films, and PET-MAD relaxed them, and then, with every mass set to 25 u, melted the middle of the stack at 5000 K, held it at 3200 K for 4.5 ps, cooled it to 1400 K in 9 ps and then to 100 K, and relaxed it. r²SCAN in our DFT code at 500 eV (PAW, Γ point, dipole correction) then relaxed it for up to 12 steps, towards 0.12 eV/Å. Atoms tagged 0 stayed where the potentials put them, and those tagged 2 moved as one body. The undoped stacks' and crystalline oxides' values were calculated beforehand in our DFT code, with the same PAW files. A threshold shift is the vacuum step of a blank, which is the same stack with a layer of HfO₂, less this stack's. The learned potential is poor for open 4f shells, so it melted Y in place of Dy, and only the DFT relaxation tells the two apart. There Dy is trivalent, with its 4f electrons held in the core, so their levels are left out of the gap.", "check_against_measurements": "This method missed its check: for six elements, differences between mean shifts were 0.32 V off, where 0.25 was allowed and predicting no change gives 0.44. That supports a large change's direction, and not its size. The other quantities are unchecked. Measured with Dy alone, in other stacks: about −0.25 V from a 1 nm cap, of which an unknown share reached the interface (Van Elshocht et al., Journal of Vacuum Science and Technology B 27, 209, 2009). No measured shift was compared for Lu.", "limits": "There is no silicon channel, gate metal or fixed charge, and the layer was put at the interface by hand. The potentials have no explicit long-range electrostatics. PET-MAD's energies favour large dipoles more than r²SCAN's do, so it probably exaggerates differences between layers. The slab's free faces can set its gap. The melt's height is fixed by an assumed volume for each oxide, which the added thickness mostly repeats.", "note": "This is one small glass. Its step scatters from glass to glass by 0.6 to 1.2 V, depending on the layer, so only the mean of many is a prediction. A state's shares are as our DFT code divides it among the atoms, and another division would give other shares.", "caution": "Some of these results are doubtful; see the notes after them.", "zero_of_the_shifts": "The blank only adds HfO₂ to HfO₂, which should shift nothing, yet its vacuum step lies 0.26 ± 0.05 V from that of the stack with no layer, for an unknown cause. So the zero of these shifts is unsure by about that much, and those from the blank were mostly more negative than the measured ones.", "threshold_shift_of_all_cells_V": {"mean": -0.38, "standard_error": 0.07, "cells": 128, "mean_from_the_stack_with_no_layer": -0.116}, "r2SCAN": {"vacuum_step_hafnia_less_silica_eV": -1.056, "slab_gap_eV": 4.352, "highest_filled_state_shares": {"O": 0.92, "Si": 0.0, "Hf": 0.02, "Lu": 0.03, "Dy": 0.02}, "lowest_empty_state_shares": {"O": 0.44, "Si": 0.0, "Hf": 0.54, "Lu": 0.0, "Dy": 0.02}, "threshold_shift_V": -0.314, "largest_force_left_eV_per_angstrom": 0.043, "dopants": {"Dy": {"effective_coordination_number": 5.49, "oxygen_bond_angstrom": 2.285, "share_of_its_oxygens_on_Si": 0.42, "share_of_its_oxygens_on_Hf": 0.65}, "Lu": {"effective_coordination_number": 4.74, "oxygen_bond_angstrom": 2.164, "share_of_its_oxygens_on_Si": 0.5, "share_of_its_oxygens_on_Hf": 0.38}}, "Si_O_Si_bridges": 42, "oxygens_on_one_Si": 12, "O_O_bonds": 0}, "structure_from_the_learned_potentials": {"cell_angstrom": [10.5, 10.5, 29.0], "elements": "O O Si O O O O Si Si O O Si O O O Si O O Si Si Si O O Si O O O Si O O Si Si O O O O O Si Si O O O Si Si O O Si O O Si O O O O O O O O O Si O Si Si O O O O Si Si O O Si Hf O O O Hf Hf O O O Hf O Hf O Hf Hf O O Hf Hf O O O O Hf O O O O Hf Hf O Hf Hf O O O O O O O O O Hf Hf Hf Hf O O O O O Hf O O Hf O O O O Hf O O O Hf Hf O O O Hf O O O O O Lu O O Dy O Dy Dy O Dy O Dy O Dy O O O Lu O", "tags": "10001011101011000110110111110011001110110101000100010101111001010000100011221212111121222222212221121212211211221112122212211111111212221122122111111111111111111111", "positions_angstrom": [[0.368, 4.176, 14.418], [0.514, 7.755, 7.948], [7.578, 5.099, 5.986], [5.448, 2.96, 7.34], [7.408, 2.166, 9.813], [6.96, 9.418, 5.769], [8.839, 7.787, 11.272], [8.098, 4.339, 12.788], [3.02, 0.334, 9.549], [1.35, 4.02, 5.402], [3.746, 5.26, 14.993], [0.034, 3.964, 6.386], [8.833, 2.911, 13.277], [2.022, 10.04, 12.85], [3.249, 5.728, 5.632], [6.077, 6.374, 8.24], [7.47, 6.648, 5.412], [9.88, 6.075, 9.682], [10.333, 2.711, 13.976], [3.808, 7.034, 6.396], [4.96, 1.405, 13.149], [5.672, 1.941, 14.539], [5.039, 7.69, 5.567], [6.233, 2.917, 10.684], [2.692, 4.95, 11.765], [7.897, 10.088, 10.328], [5.762, 1.848, 11.812], [5.385, 6.847, 11.165], [6.71, 7.757, 7.673], [0.316, 5.029, 7.578], [7.866, 0.739, 9.188], [2.035, 1.097, 12.316], [4.504, 6.445, 7.77], [2.979, 3.756, 7.473], [7.03, 4.058, 11.583], [1.967, 1.013, 10.662], [9.262, 5.355, 12.193], [4.164, 3.02, 8.297], [9.838, 6.524, 11.226], [8.997, 7.874, 15.01], [4.05, 3.232, 5.149], [1.993, 6.058, 9.316], [5.555, 2.891, 5.734], [7.839, 8.882, 14.396], [9.461, 0.794, 8.58], [3.743, 1.508, 8.706], [9.966, 0.881, 7.05], [4.118, 10.085, 10.402], [0.534, 10.145, 6.738], [2.902, 4.169, 5.882], [2.411, 9.718, 8.477], [6.064, 6.179, 9.855], [6.595, 4.036, 5.222], [5.377, 6.346, 12.678], [0.008, 2.388, 6.774], [0.783, 1.944, 12.925], [6.151, 8.317, 11.263], [3.752, 7.193, 10.851], [0.947, 6.833, 11.631], [0.559, 6.25, 8.588], [9.084, 4.483, 5.82], [7.681, 8.915, 11.393], [1.488, 8.949, 7.392], [4.99, 3.486, 9.734], [8.576, 0.774, 6.24], [6.12, 1.372, 5.559], [6.996, 5.216, 7.521], [7.029, 0.372, 6.495], [2.386, 6.199, 10.87], [2.605, 8.134, 6.506], [6.599, 0.377, 8.119], [6.583, 7.89, 6.048], [1.764, 3.921, 19.216], [2.679, 9.057, 20.178], [6.535, 5.554, 23.843], [1.616, 0.306, 22.037], [4.896, 3.426, 19.862], [2.727, 9.053, 22.319], [8.991, 6.909, 17.507], [9.393, 3.805, 21.838], [3.063, 7.593, 13.647], [3.057, 5.513, 16.914], [1.514, 6.328, 15.801], [8.412, 3.702, 19.182], [4.093, 2.056, 23.807], [1.766, 7.328, 19.559], [0.141, 0.303, 23.424], [4.146, 0.307, 21.843], [9.342, 2.056, 23.798], [2.73, 2.056, 22.328], [7.977, 5.554, 22.315], [9.34, 5.559, 23.794], [6.537, 9.049, 23.843], [3.744, 4.292, 18.497], [1.284, 2.054, 23.851], [5.392, 0.301, 23.428], [4.144, 3.803, 21.844], [10.452, 8.414, 19.344], [6.559, 1.211, 17.181], [6.863, 3.802, 22.036], [5.221, 7.899, 17.938], [5.39, 7.301, 23.421], [6.48, 3.988, 18.984], [5.391, 3.802, 23.429], [7.979, 2.053, 22.32], [8.447, 5.502, 20.114], [0.56, 9.539, 16.429], [1.614, 3.804, 22.037], [5.338, 1.512, 19.739], [6.249, 6.889, 19.235], [9.391, 7.303, 21.832], [6.863, 0.303, 22.033], [1.173, 5.778, 18.295], [10.03, 1.956, 15.391], [6.889, 0.313, 18.903], [0.138, 3.804, 23.426], [9.212, 8.97, 16.806], [2.727, 5.556, 22.321], [1.283, 5.557, 23.845], [9.395, 0.308, 21.836], [7.226, 8.775, 17.721], [4.141, 7.302, 21.837], [6.536, 2.05, 23.847], [3.439, 0.409, 19.54], [8.114, 1.828, 20.014], [2.865, 2.356, 20.189], [10.025, 10.352, 19.791], [5.043, 9.754, 18.738], [3.374, 1.068, 17.708], [4.941, 10.301, 13.466], [2.374, 5.546, 20.336], [0.138, 7.304, 23.418], [8.014, 9.276, 20.182], [1.61, 7.304, 22.026], [4.093, 9.052, 23.793], [7.977, 9.053, 22.313], [4.756, 6.996, 14.568], [4.151, 8.642, 15.899], [6.861, 7.303, 22.026], [1.285, 9.051, 23.843], [8.141, 7.36, 19.366], [9.342, 9.055, 23.788], [4.092, 5.557, 23.798], [10.396, 3.406, 18.746], [3.291, 7.216, 18.176], [1.193, 0.599, 19.115], [3.828, 9.119, 12.134], [8.07, 10.152, 15.402], [2.602, 0.53, 15.347], [7.511, 6.043, 16.003], [7.882, 9.471, 12.899], [4.644, 0.388, 16.049], [1.286, 1.225, 16.897], [5.387, 6.338, 16.538], [1.957, 5.508, 13.738], [6.57, 7.914, 14.666], [7.718, 2.065, 15.581], [7.533, 4.882, 14.199], [0.001, 4.834, 16.673], [8.354, 4.041, 16.985], [3.403, 1.848, 12.832], [9.042, 0.16, 18.097], [2.079, 9.072, 14.986], [1.846, 3.672, 17.044]]}, "structure_after_r2SCAN": {"cell_angstrom": [10.5, 10.5, 29.0], "elements": "O O Si O O O O Si Si O O Si O O O Si O O Si Si Si O O Si O O O Si O O Si Si O O O O O Si Si O O O Si Si O O Si O O Si O O O O O O O O O Si O Si Si O O O O Si Si O O Si Hf O O O Hf Hf O O O Hf O Hf O Hf Hf O O Hf Hf O O O O Hf O O O O Hf Hf O Hf Hf O O O O O O O O O Hf Hf Hf Hf O O O O O Hf O O Hf O O O O Hf O O O Hf Hf O O O Hf O O O O O Lu O O Dy O Dy Dy O Dy O Dy O Dy O O O Lu O", "tags": "10001011101011000110110111110011001110110101000100010101111001010000100011221212111121222222212221121212211211221112122212211111111212221122122111111111111111111111", "positions_angstrom": [[0.314, 4.132, 14.296], [0.514, 7.755, 7.948], [7.578, 5.099, 5.986], [5.448, 2.96, 7.34], [7.412, 2.175, 9.78], [6.96, 9.418, 5.769], [8.844, 7.789, 11.256], [8.083, 4.333, 12.705], [3.001, 0.342, 9.528], [1.35, 4.02, 5.402], [3.649, 5.227, 14.86], [0.034, 3.964, 6.386], [8.792, 2.882, 13.124], [2.021, 10.009, 12.728], [3.249, 5.728, 5.632], [6.077, 6.374, 8.24], [7.47, 6.648, 5.412], [9.867, 6.078, 9.657], [10.267, 2.673, 13.855], [3.808, 7.034, 6.396], [4.917, 1.464, 13.074], [5.585, 2.035, 14.459], [5.039, 7.69, 5.567], [6.231, 2.935, 10.631], [2.708, 4.926, 11.674], [7.895, 10.069, 10.279], [5.747, 1.873, 11.751], [5.387, 6.83, 11.124], [6.71, 7.757, 7.673], [0.316, 5.029, 7.578], [7.869, 0.744, 9.173], [2.0, 1.07, 12.229], [4.504, 6.445, 7.77], [2.979, 3.756, 7.473], [7.018, 4.092, 11.5], [1.912, 1.018, 10.58], [9.261, 5.353, 12.151], [4.164, 3.02, 8.297], [9.835, 6.525, 11.198], [8.901, 7.867, 14.911], [4.05, 3.232, 5.149], [2.005, 6.072, 9.275], [5.555, 2.891, 5.734], [7.759, 8.903, 14.315], [9.461, 0.794, 8.58], [3.743, 1.508, 8.706], [9.966, 0.881, 7.05], [4.102, 10.111, 10.392], [0.534, 10.145, 6.738], [2.902, 4.169, 5.882], [2.411, 9.718, 8.477], [6.088, 6.159, 9.838], [6.595, 4.036, 5.222], [5.369, 6.276, 12.609], [0.008, 2.388, 6.774], [0.728, 1.889, 12.828], [6.152, 8.3, 11.238], [3.769, 7.196, 10.791], [0.95, 6.809, 11.588], [0.559, 6.25, 8.588], [9.084, 4.483, 5.82], [7.68, 8.912, 11.351], [1.488, 8.949, 7.392], [4.98, 3.513, 9.706], [8.576, 0.774, 6.24], [6.12, 1.372, 5.559], [6.996, 5.216, 7.521], [7.029, 0.372, 6.495], [2.408, 6.202, 10.821], [2.605, 8.134, 6.506], [6.599, 0.377, 8.119], [6.583, 7.89, 6.048], [1.672, 3.946, 19.056], [2.571, 9.083, 19.969], [6.455, 5.578, 23.636], [1.536, 0.33, 21.83], [4.812, 3.43, 19.665], [2.647, 9.077, 22.112], [8.931, 6.856, 17.368], [9.312, 3.828, 21.632], [3.022, 7.555, 13.506], [2.959, 5.514, 16.762], [1.422, 6.359, 15.628], [8.312, 3.72, 19.002], [4.012, 2.08, 23.601], [1.678, 7.351, 19.35], [0.06, 0.326, 23.218], [4.066, 0.33, 21.636], [9.261, 2.079, 23.592], [2.65, 2.08, 22.121], [7.896, 5.577, 22.108], [9.259, 5.582, 23.588], [6.456, 9.073, 23.637], [3.642, 4.325, 18.334], [1.203, 2.078, 23.644], [5.311, 0.324, 23.221], [4.063, 3.827, 21.637], [10.335, 8.462, 19.077], [6.478, 1.22, 17.033], [6.782, 3.825, 21.83], [5.152, 7.9, 17.766], [5.31, 7.325, 23.215], [6.382, 4.005, 18.789], [5.31, 3.826, 23.222], [7.898, 2.077, 22.114], [8.349, 5.511, 19.933], [0.5, 9.554, 16.276], [1.533, 3.828, 21.831], [5.255, 1.522, 19.558], [6.164, 6.899, 19.073], [9.31, 7.326, 21.625], [6.783, 0.326, 21.827], [1.099, 5.797, 18.098], [9.946, 1.935, 15.268], [6.801, 0.318, 18.736], [0.058, 3.828, 23.22], [9.174, 8.958, 16.697], [2.646, 5.579, 22.115], [1.202, 5.58, 23.638], [9.314, 0.331, 21.63], [7.165, 8.736, 17.554], [4.061, 7.325, 21.631], [6.455, 2.074, 23.641], [3.352, 0.43, 19.328], [8.038, 1.842, 19.824], [2.775, 2.375, 19.991], [9.94, 10.402, 19.59], [4.956, 9.765, 18.532], [3.32, 1.11, 17.515], [4.936, 10.366, 13.425], [2.27, 5.581, 20.141], [0.058, 7.327, 23.212], [7.931, 9.302, 19.994], [1.529, 7.328, 21.82], [4.013, 9.075, 23.587], [7.896, 9.076, 22.107], [4.694, 6.95, 14.448], [4.098, 8.624, 15.749], [6.78, 7.327, 21.819], [1.204, 9.074, 23.637], [8.06, 7.369, 19.202], [9.262, 9.078, 23.582], [4.011, 5.58, 23.592], [10.296, 3.478, 18.554], [3.218, 7.222, 18.013], [1.108, 0.635, 18.899], [3.876, 9.121, 12.105], [7.989, 10.163, 15.318], [2.547, 0.494, 15.184], [7.448, 6.064, 15.885], [7.862, 9.514, 12.831], [4.602, 0.376, 15.884], [1.234, 1.248, 16.696], [5.321, 6.32, 16.39], [1.88, 5.483, 13.612], [6.484, 7.926, 14.514], [7.64, 2.132, 15.485], [7.516, 4.842, 14.121], [-0.092, 4.823, 16.518], [8.256, 4.025, 16.832], [3.354, 1.85, 12.728], [8.945, 0.19, 17.916], [2.021, 9.026, 14.865], [1.759, 3.676, 16.876]]}, "notes_on_the_results": {"known_limit": "Where our DFT code holds a lanthanide's 4f shell in the core, it uses pslibrary's PAW files with an added f projector. That projector was set by agreement with VASP, so a repeat in VASP isn't wholly independent. "}, "run_times": ["melt and quench of 2 cells with the learned potential PET-MAD, 64 runs (164 atoms): 1,991 to 6,834 s each on 4 vCPUs (AMD EPYC, Intel Xeon).", "r²SCAN relaxation in our DFT code, 128 runs (164 atoms): 151 to 884 s each on 16 vCPUs (AMD EPYC, Intel Xeon).", "HSE06 single point in our DFT code, 4 runs (164 atoms): 485 to 964 s each on 16 vCPUs (AMD EPYC, Intel Xeon)."]}